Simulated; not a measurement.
{"formula": "SrIr2GaSi", "space_group": "P4/nmm", "property": "orbital make-up of the electronic states", "method": {"name": "r²SCAN, with Löwdin's projections of the states", "program": "our DFT code", "known_error": "In our tests on 61 crystals, our DFT code and VASP agreed within 0.05 eV on a centre and 1 point on a share nine times in ten, but another choice of orbitals often changes a share by 10 to 60% of itself, and typically moves a centre by 0.1 eV, or by 0.3 for an early metal's d and 0.7 for a metal's p."}, "notes": ["Our DFT code projects the states on free atoms' orbitals, made orthogonal by Löwdin's method, and our own script averages over energy, so counts and shares are approximate.", "A shell's centre is the mean energy of the middle 80% of its filled states, over all its element's atoms, and its marks are the means around their 10% and 90% points. Its count includes its share of the bonds, so a formally empty shell has one too.", "Energies are from the Fermi level, and states are counted down to −12 eV, or −17 for Ga 4s, Ga 4p and Si 3p. A shell may have gaps between its marks, so its centre is a mean and needn't be a level. Weight in a distant band can pull a mark far out, and the centre too.", "Densities of states are of both spins, and are converged to about 5%, except beside narrow peaks and in dips. Those at the Fermi level are averaged over about 0.1 eV, so beside a steep edge they take in its tail.", "The rest of the states lies in shells that aren't named, such as most elements' outer s, or in no orbital, as between the atoms. Most metals' empty p shells aren't projected on, so their neighbours' counts and shares take in part of that weight.", "The empty d shell of Sr is projected on for the shares, and not for the counts.", "The d shell of Sr is wide enough to take in part of the neighbours' states, so its weight at the Fermi level can be too high.", "These states are calculated without spin–orbit coupling, which would split Ir 5d."], "values": {"filled_shells": {"Ir 5d": {"electrons_per_atom": 8.3, "centre_eV": -3.05, "lower_mark_eV": -5.4, "upper_mark_eV": -1.6}, "Ga 4s": {"electrons_per_atom": 1.2, "centre_eV": -6.91, "lower_mark_eV": -9.3, "upper_mark_eV": -2.3}, "Ga 4p": {"electrons_per_atom": 2.1, "centre_eV": -3.77, "lower_mark_eV": -7.6, "upper_mark_eV": -0.8}, "Si 3p": {"electrons_per_atom": 2.9, "centre_eV": -4.28, "lower_mark_eV": -6.2, "upper_mark_eV": -1.4}}, "states_at_the_fermi_level_per_eV_per_atom": 0.34, "mean_states_per_eV_per_atom_in_ranges_from_the_fermi_level": {"−1.5 to 0 eV": 0.37, "−0.3 to 0 eV": 0.3, "0 to 0.3 eV": 0.37, "0 to 1.5 eV": 0.48}, "shares_at_the_fermi_level_percent": {"Ir 5d": 36, "Ga 4p": 20, "Sr 4d": 17, "Si 3p": 11, "Ga 4s": 4, "the rest": 13}, "states_at_the_fermi_level_per_eV_per_atom_of_its_element": {"Sr 4d": 0.28, "Ir 5d": 0.3, "Ga 4s": 0.061, "Ga 4p": 0.33, "Si 3p": 0.19}}, "structure": {"origin_choice": 2, "cell": {"a": 4.204, "c": 10.223}, "sites": [["Sr", "2c", 0.25, 0.25, 0.2497], ["Ir", "2a", 0.75, 0.25, 0], ["Ir", "2c", 0.25, 0.25, 0.6422], ["Ga", "2b", 0.75, 0.25, 0.5], ["Si", "2c", 0.25, 0.25, 0.8804]], "relaxed_in": "r²SCAN", "starting_structure": "a calculated one from the Open Quantum Materials Database"}, "ground_state": {"method": "r²SCAN", "program": "our DFT code", "energy_above_hull_meV_per_atom": 4, "magnetic_order": "none"}, "notes_on_the_results": {"notes": ["Within 1.5 eV of the Fermi level the density of states, per eV and atom and averaged over about 0.1 eV, is highest (0.72) at −1.40 eV. Within 1.5 eV of the Fermi level it is lowest (0.29) at −0.65 eV."]}, "run_times": {"this_property": ["Our DFT code, r²SCAN single point with density of states, 2 runs (10 atoms, 324 k-points, 1,792-point k-mesh for the density of states): 19 s each on 16 vCPUs (AMD EPYC).", "Of these, the runs added for the analysis of the shells (methods run: r²SCAN) used 5.1 vCPU-minutes.", "Of these, the runs added for the analysis of the Fermi level (methods run: r²SCAN) used 5.1 vCPU-minutes.", "A calculation may also rest on runs that weren't added for it."]}}